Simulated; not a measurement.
{"formula": "CsH", "space_group": "Fm-3m", "property": "relaxed structure and ground state", "method": {"name": "PBE", "program": "VASP 6.6.1", "in_general": "The crystal is relaxed with density functional theory in VASP, a plane-wave PAW code, using PBE, a GGA functional, with spin. DFT starts from a learned potential's guess (PET-MAD or PET-OMat) where that lies near the starting structure, and from the starting structure too where the guess goes far. A few collinear magnetic orders are tried wherever a moment survives, and the relaxation keeps the starting symmetry unless such an order lowers it. All this is at 0 K, for perfectly ordered crystals, without zero-point energy, spin–orbit coupling, a Hubbard U or long-range dispersion forces. VASP gives the energies, forces and stresses, and our own optimiser moves the atoms and the cell, with the stress corrected for the finite cutoff."}, "structure": {"cell": {"a": 6.433}, "sites": [["Cs", "4a", 0, 0, 0], ["H", "4b", 0.5, 0.5, 0.5]], "relaxed_in": "PBE", "starting_structure": "a measured one from the Crystallography Open Database", "before_relaxation": {"space_group": "Fm-3m", "cell": {"a": 6.376}, "sites": [["Cs", "4a", 0, 0, 0], ["H", "4b", 0.5, 0.5, 0.5]]}}, "values": {"volume_Å3_per_atom": 33.28, "density_g_per_cm3": 3.34, "formation_energy_eV_per_atom": -0.163, "band_gap_eV": 2.36, "least_direct_gap_eV": 2.36, "magnetic_order": "none"}, "measured": ["Measured at an unlisted temperature: a = 6.376 Å (Wyckoff, Crystal Structures, volume 1, 1963; COD 9008622). The relaxed volume is 2.7% larger."], "notes_on_the_results": {"notes": ["Relaxed CsH: space group Fm-3m, 2 atoms in the primitive cell, 33.28 Å³ per atom, 3.34 g/cm³", "Neighbours: Cs has 6 H at 3.22 Å [CsH₆ octahedron]. H has 6 Cs at 3.22 Å.", "Formation energy: −0.163 eV per atom, from bcc Cs (space group Im-3m) and H₂ molecules.", "Magnetism: no moments survive from a start with parallel spins.", "Band gap (PBE): 2.36 eV, direct, at L."]}, "run_times": {"this_calculation": ["VASP, PBE single point (2 atoms, 4×4×4 k-mesh, spin-polarised, light settings): 8 s on 16 vCPUs (AMD EPYC).", "The learned potential PET-OMat, finite-difference Hessian to precondition DFT's relaxation, 3 runs (2 atoms): 9 to 11 s each on 4 vCPUs (AMD EPYC), summing to 29 s.", "VASP, PBE relaxation, 3 runs (2 atoms, 3 steps): from 14 s (4×4×4 k-mesh) to 26 s (7×7×7 k-mesh) on 16 vCPUs, summing to 59 s.", "VASP, PBE single point with band energies (2 atoms, 5×5×5 k-mesh, bands at 67 k-points): 13 s on 16 vCPUs (AMD EPYC).", "Together these used 23 vCPU-minutes."]}}